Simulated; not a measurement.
{"formula": "PbCo(SO4)2", "space_group": "C2/m", "property": "relaxed structure and formation energy", "method": {"name": "r²SCAN+U (U = 2.3 eV on Co)", "program": "dft", "known_error": "On oxides and halides with a U in our tests, it missed measured formation enthalpies by 0.03 eV per atom and volumes by 1% on average. Its competing phases and elements may have used any of our builds. Put on one zero, their energies agreed within 0.13 meV per atom in nine of ten, but about one magnetic run in fifty ended in another state."}, "notes": ["A learned potential took the relaxation's first steps, and DFT finished it. No distortion of lower symmetry was looked for, except any that an order of spins or orbitals brings, so the crystal may be unstable against one.", "The values with spin–orbit coupling rest on a further run, with no atom moved and the spins started along c. All the others leave it out. In our tests on four compounds of Pb, formation energies lay 0.12 eV per atom below measured enthalpies on average without the coupling, and 0.03 below with it.", "The hull is built from a list of measured and predicted phases of these elements, in the same method. Most of those were relaxed by a learned potential and then loosely by DFT, which in a few left the potential's cell as it was.", "The energies of the metals with a U, and of O₂, F₂ and Cl₂, each have a shift that is fitted to measured formation enthalpies.", "A label such as O1 counts that element's sites, in the structure's order.", "Through its 6 O, Pb shares edges with 2 Co, and corners with 6 S. Through its 6 O, Co shares edges with 2 Pb, and corners with 6 S. Through its 4 O, S shares corners with 3 Pb and 3 Co.", "The formation energy is relative to fcc Pb, Co's fitted energy, orthorhombic S₈ and O₂'s fitted energy.", "Our list of phases has no other structure of this formula, so none was compared.", "Its gap is called direct or indirect in the zone of the magnetic cell, which is twice as large as the crystal's primitive cell and folds its bands.", "In our tests on oxides, the gap in r²SCAN with a U missed measured ones by 0.5 eV on average, and was about as often too wide as too narrow.", "r²SCAN+U can choose the wrong magnetic order, or give one to a crystal that really has none."], "caution": "Some of these results are doubtful; see the notes after them.", "values": {"formation_energy_eV_per_atom": -1.609, "energy_above_hull_meV_per_atom": 10, "band_gap_eV": 3.59, "gap_is_direct": false, "least_direct_gap_eV": 3.61, "density_g_per_cm3": 4.77, "volume_Å3_per_atom": 13.28, "magnetic_order": "antiferromagnetic", "kind_of_order_is_decided_in_this_method": true, "net_moment_μB_per_formula_unit": 0.0, "formation_energy_with_spin_orbit_eV_per_atom": -1.577, "band_gap_with_spin_orbit_eV": 3.55, "dimensions_of_bonding": 3, "is_polar": false, "nearest_neighbours_Å": {"S–O": 1.45, "Co–O": 2.05, "Pb–O": 2.6}, "neighbours": {"Pb": "6 O (4 at 2.60 and 2 at 2.63 Å) [4 more O at 3.14 Å]", "Co": "6 O (2 at 2.05 and 4 at 2.11 Å) [CoO₆ octahedron, angles 84 to 96°]", "S": "4 O (1 at 1.45, 1 at 1.48 and 2 at 1.50 Å)", "O1": "1 S at 1.45 Å and 1 Co at 2.05 Å (S–O–Co 146°)", "O2": "1 S at 1.48 Å and 1 Pb at 2.63 Å (S–O–Pb 131°)", "O3": "1 S at 1.50 Å, 1 Co at 2.11 Å (S–O–Co 132°) and 1 Pb at 2.60 Å"}, "shortest_distances_of_other_pairs_Å": {"Pb–Co": 3.73}, "lowest_mixture_of_other_formulas": [{"formula": "CoSO4", "space_group": "Cmcm", "share_of_atoms": 0.5, "formation_energy_eV_per_atom": -1.553, "structure_is_from": "the Materials Project"}, {"formula": "PbSO4", "space_group": "Pnma", "share_of_atoms": 0.5, "formation_energy_eV_per_atom": -1.686}], "energy_above_that_mixture_meV_per_atom": 10}, "structure": {"cell": {"a": 8.149, "b": 5.247, "c": 7.468, "beta": 93.25}, "sites": [["Pb", "2a", 0, 0, 0], ["Co", "2c", 0, 0, 0.5], ["S", "4i", 0.3705, 0, 0.719], ["O", "4i", 0.2459, 0, 0.5723], ["O", "4i", 0.3045, 0, 0.8998], ["O", "8j", 0.0232, 0.2687, 0.2932]], "relaxed_in": "r²SCAN+U (U = 2.3 eV on Co)", "before_relaxation": {"source": "a calculated one from the Alexandria database", "space_group": "C2/m", "cell": {"a": 8.311, "b": 5.274, "c": 7.593, "beta": 93.56}, "sites": [["Pb", "2a", 0, 0, 0], ["Co", "2c", 0, 0, 0.5], ["S", "4i", 0.3631, 0, 0.7204], ["O", "4i", 0.2392, 0, 0.5743], ["O", "4i", 0.2988, 0, 0.8994], ["O", "8j", 0.0327, 0.2677, 0.2921]]}}, "notes_on_the_results": {"notes": ["Occupations of the d shells' natural orbitals, out of 1 for each spin, with U = 2.3 eV on Co: Co, majority 1.00 × 3, 0.99 × 2 and minority 1.00, 0.99, 0.10, 0.09, 0.03.", "The electrons with a U may settle in several states, and this is the lowest that a search found in this cell."]}, "run_times": {"relaxation_and_ground_state": ["The learned potential PET-OMat, first guess at the structure, which DFT may not use (12 atoms): 10 s on 4 vCPUs (AMD EPYC).", "r²SCAN+U single point, 14 runs: from 7 s (12 atoms, 48 k-points, light settings) to 27 s (24 atoms, 25 k-points, spin-polarised, light settings) on 4 vCPUs (Intel Xeon), summing to 4.1 min.", "r²SCAN+U single point, 2 runs (24 atoms, 24 k-points, spin-polarised, light settings): 8 to 10 s each on 16 vCPUs (Intel Xeon).", "r²SCAN+U search for the lowest filling of the orbitals, 2 runs (spin-polarised, light settings): 24 s (24 atoms, 8 k-points) and 38 s (12 atoms, 18 k-points) on 4 vCPUs (Intel Xeon).", "r²SCAN+U relaxation, 3 runs (spin-polarised): from 14 s (12 atoms, 63 k-points, 8 steps) to 50 s (24 atoms, 128 k-points, 2 steps) on 16 vCPUs (Intel Xeon), summing to 80 s.", "r²SCAN+U single point with band energies, 4 runs (24 atoms, spin-polarised): from 10 s (24 k-points, bands at 14 k-points) to 56 s (128 k-points, bands at 30 k-points) on 16 vCPUs (Intel Xeon), summing to 2.5 min.", "r²SCAN+U+SOC single point with band energies (24 atoms, 24 k-points, bands at 14 k-points): 41 s on 16 vCPUs (Intel Xeon).", "Together these used 98 vCPU-minutes."]}}